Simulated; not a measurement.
{"formula": "Mn5Ru3", "space_group": "Pmmm", "property": "plasma frequency and Fermi velocity", "method": {"name": "r²SCAN", "program": "The DFT code and BoltzTraP2 26.3.1", "known_error": "In our tests on 28 metals, its plasma frequencies missed the measured ones by 13% in the median and were mostly too high, most of all in the magnets Fe and FeSn, at 1.7 and 2.6 times the measured."}, "notes": ["BoltzTraP2 interpolated the bands from 2070 irreducible k-points. The sums over the Fermi surface are at 300 K, without spin–orbit coupling. The plasma frequency is Drude's, unscreened. All electrons are taken to have one mean free path λ, which isn't calculated. Correlations that make electrons heavier are left out.", "These are the figures of the magnetic order that is given, and can change much with that order.", "The remaining notes are on the crystal's structure and ground state.", "r²SCAN can give a metal moments that are too large, or that the real one lacks, and can choose the wrong order.", "r²SCAN's large moments on Mn made several metals' volumes over 5% too large in our tests."], "values": {"plasma_frequency_eV": 3.7, "rms_fermi_velocity_1e5_m_per_s": 3.44, "resistivity_times_mean_free_path_1e-16_ohm_m2": 14.1, "lowest_plasma_frequency_eV": 3.27, "highest_plasma_frequency_eV": 4.25, "resistivity_times_mean_free_path_along_best_axis_1e-16_ohm_m2": 11.3, "resistivity_times_mean_free_path_along_worst_axis_1e-16_ohm_m2": 17.1, "spin_polarisation_of_current_percent": 28}, "structure": {"cell": {"a": 3.098, "b": 4.203, "c": 8.383}, "sites": [["Mn", "1a", 0, 0, 0], ["Mn", "1c", 0, 0, 0.5], ["Mn", "1f", 0.5, 0.5, 0], ["Mn", "2r", 0, 0.5, 0.2527], ["Ru", "1h", 0.5, 0.5, 0.5], ["Ru", "2s", 0.5, 0, 0.2471]], "relaxed_in": "r²SCAN", "starting_structure": "a calculated one from the Alexandria database"}, "ground_state": {"method": "r²SCAN", "program": "dft", "energy_above_hull_meV_per_atom": 20, "magnetic_order": "ferrimagnetic"}, "notes_on_the_results": {"notes": ["The plasma frequency is 4.25 eV along a, 3.52 along b and 3.27 along c, with a root mean square of 3.70.", "The resistivity times λ is 11.3 × 10⁻¹⁶ Ω m² along a, 15.2 along b and 17.1 along c, with a harmonic mean of 14.1.", "The mean plasma frequency is 2.96 eV for the majority spin and 2.22 eV for the minority spin, which add in squares. In these sums the two spins have 0.51 and 0.09 states per eV and atom, with root-mean-square velocities of 3.00 and 5.25 × 10⁵ m/s. With one relaxation time, the current's spin polarisation is 28%, in favour of the majority spin."]}, "run_times": {"this_property": ["r²SCAN single point with band energies, 12 runs (8 atoms, 800 k-points, spin-polarised): from 11 s (bands at 396 k-points) to 38 s (bands at 320 k-points) on 16 vCPUs, summing to 4.5 min.", "BoltzTraP2, band interpolation and Boltzmann transport, 4 runs (8 atoms, 15 bands): from 8 s (130 irreducible k-points) to 44 s (2,070 irreducible k-points) on 4 vCPUs (AMD EPYC), summing to 78 s.", "Together these used 76 vCPU-minutes."]}}